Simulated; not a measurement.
{"material": "amorphous Zr₇₄Ta₂₁La₅ oxide", "family": "amorphous high-κ oxides", "design": {"base": "Zr", "second": "Ta", "second_percent": 21, "third": "La", "third_percent": 5, "fourth": null, "fourth_percent": 0, "nitrogen": 0}, "nominal_atomic_percent": {"La": 1.62, "O": 67.53, "Ta": 6.82, "Zr": 24.03}, "method": "One cell of this glass, which learned potentials quenched from the melt and DFT then relaxed. One cell's values scatter about the glass's. Springs kept the hot anions from pairing. So fast a quench leaves more disorder than a real glass has, and the composition may really crystallise or unmix. VASP then calculated the cells in r²SCAN+rVV10 at one k-point, without spin. A cell counts as relaxed if no force is over 0.15 eV/Å. A learned potential proposes how the ions follow a strain or a field, and directions in which it slides are pinned. That can leave one cell's modulus a fifth too high. The moduli are Voigt's averages, an upper bound. Neighbours are counted within 1.32 times the cation's usual distance to its three nearest anions, and their means are over the cations. The mean bond length averages each kind of bond's median. The formation energy is from the elements' crystals and molecules, whose runs had their own cutoff and k-meshes, with no correction. The electrons' responses are plain r²SCAN's. The spectrum is of independent electrons on a finer mesh, with the empty bands raised by HSE06's shift. Tauc's line is fitted where α is 30,000 to 200,000 per cm, and no gap is given where it ends well below the cells' lowest transitions. The index is at 633 nm, from ε∞ in a finite field, with that spectrum's dispersion.", "check_against_measurements": {"summary": "Against measurements on dense films and bulk glasses of oxides and oxynitrides, this method's mean error, and its root-mean-square error in a change, were: density 1% low and 5% (45 cases); Young's modulus 18% low and 21% (29 cases); index 1% high and 3% (34 cases); dielectric constant κ 3% low and 37% (76 cases); Tauc gap 13% low and 23% (31 cases, and 1 with no value). Over amorphous materials of all sorts, they were 1% high and 2% for 50 bond lengths, and 1% high and 13% for 53 coordination numbers. No formation energy or thermal conductivity was compared.", "properties": {"density": {"bar": "met", "least_change_taken_as_resolved": "12%"}, "Young's modulus": {"bar": "missed, with an error in a change of 21% (23% among films), against a bar of 11% and 64% for predicting no change", "least_change_taken_as_resolved": "26%"}, "refractive index": {"bar": "missed, with an error in a change of 4.1% among films, against a bar of 3.5% and 19% for predicting no change", "least_change_taken_as_resolved": "7%"}, "dielectric constant κ": {"bar": "missed, with an error in a change of 37% (45% among films), against a bar of 15% and 90% for predicting no change", "least_change_taken_as_resolved": "57%"}, "Tauc gap": {"bar": "missed, with an error in a change of 23%, against a bar of 9% and 39% for predicting no change", "least_change_taken_as_resolved": "26%"}, "mean bond length": {"bar": "missed, with an error in a change of 2.7% among films, against a bar of 2% and 22% for predicting no change", "least_change_taken_as_resolved": "4%"}, "mean coordination number": {"bar": "missed, with an error in a change of 13% (15% among films), against a bar of 10% and 69% for predicting no change", "least_change_taken_as_resolved": "17%"}}}, "known_limit": "In the comparison with measurements, five of nine films with much La or Zr had a calculated κ of 1.6 to 1.8 times the measured one, though two of LaLuO₃ had a third too little. So a rise in κ that comes from adding either may not be real.", "atoms_in_the_cell": {"La": 1, "O": 67, "Ta": 7, "Zr": 24}, "density_g_per_cm3": 6.247, "youngs_modulus_gpa": 142.086, "mean_coordination": 6.625, "mean_bond_length_angstrom": 2.118, "formation_energy_ev_per_atom": -3.538, "static_dielectric_constant": 22.254, "refractive_index": 2.193, "tauc_gap_ev": 4.934, "bulk_modulus_gpa": 131.273, "shear_modulus_gpa": 53.836, "electronic_dielectric_constant": 4.634, "hse06_gap_between_levels_at_gamma_ev": 4.846, "failures": [], "structure_from_the_learned_potential": {"cubic_cell_side_angstrom": 10.779, "positions_angstrom": {"La": [[9.43, 4.927, 6.833]], "O": [[10.608, 5.408, 4.445], [0.156, 9.066, 6.997], [0.855, 8.493, 4.249], [3.308, 8.033, 7.517], [0.312, 0.609, 8.809], [2.77, 2.389, 1.721], [10.765, 4.234, 10.305], [3.039, 6.46, 5.297], [8.049, 4.871, 4.833], [1.592, 5.933, 1.624], [2.129, 4.206, 3.39], [5.257, 3.155, 8.655], [6.002, 0.517, 3.239], [0.079, 2.684, 2.897], [0.777, 8.638, 1.126], [7.676, 4.402, 2.315], [0.648, 1.901, 0.349], [10.541, 8.442, 9.409], [5.487, 8.934, 9.543], [7.922, 8.988, 7.755], [1.09, 0.296, 2.342], [3.091, 9.638, 1.367], [6.926, 5.957, 10.631], [5.127, 6.178, 8.755], [9.009, 8.642, 2.262], [5.599, 1.15, 0.635], [8.153, 8.964, 10.227], [7.929, 0.378, 1.585], [5.309, 6.12, 3.209], [5.057, 4.738, 5.955], [0.621, 5.958, 7.609], [4.162, 9.32, 4.141], [2.727, 0.215, 7.267], [2.248, 2.73, 5.731], [7.174, 0.1, 5.25], [3.156, 5.064, 7.639], [7.565, 2.38, 6.743], [5.18, 9.921, 6.488], [5.994, 7.227, 6.735], [2.344, 9.084, 9.663], [9.47, 0.172, 3.886], [8.304, 6.241, 8.181], [8.331, 0.889, 9.228], [1.956, 6.468, 9.743], [9.459, 6.587, 0.29], [4.399, 6.956, 0.797], [10.749, 3.144, 7.963], [1.025, 0.41, 5.061], [5.565, 3.61, 0.637], [8.823, 8.825, 5.09], [8.087, 3.471, 9.322], [6.51, 8.392, 4.068], [6.236, 9.115, 1.573], [2.94, 4.174, 10.557], [8.228, 2.311, 3.57], [3.353, 0.776, 3.909], [4.95, 1.818, 5.929], [3.249, 0.64, 9.989], [9.886, 2.931, 5.301], [10.146, 10.506, 0.25], [2.447, 2.712, 8.307], [8.878, 2.587, 0.79], [5.829, 0.585, 8.809], [9.691, 0.451, 6.571], [5.474, 3.06, 3.37], [2.841, 7.645, 2.824], [10.097, 4.778, 1.948]], "Ta": [[9.721, 8.375, 0.577], [6.886, 2.173, 8.491], [10.516, 9.645, 5.226], [4.198, 6.446, 6.808], [9.391, 4.117, 3.581], [4.998, 0.293, 4.835], [8.626, 1.49, 5.339]], "Zr": [[3.91, 3.209, 6.942], [1.184, 1.403, 7.042], [9.99, 2.249, 9.686], [9.505, 9.96, 8.597], [6.691, 2.268, 2.012], [7.65, 9.813, 3.179], [2.449, 7.558, 0.64], [4.962, 7.979, 2.706], [1.567, 10.626, 0.209], [3.93, 2.307, 0.107], [8.596, 4.768, 0.436], [2.338, 9.684, 3.271], [4.974, 5.349, 10.561], [1.331, 7.766, 8.266], [1.92, 2.158, 3.785], [6.12, 4.69, 4.168], [4.008, 10.019, 8.432], [6.93, 7.299, 8.946], [1.516, 4.529, 8.846], [9.902, 1.065, 1.873], [1.706, 6.117, 3.784], [1.242, 3.946, 1.319], [6.915, 8.866, 6.057], [6.549, 10.25, 10.675]]}}, "structure_relaxed_by_dft": {"cubic_cell_side_angstrom": 10.745, "positions_angstrom": {"La": [[9.388, 4.881, 6.822]], "O": [[10.571, 5.394, 4.435], [0.157, 9.031, 6.983], [0.847, 8.433, 4.236], [3.298, 8.01, 7.488], [0.322, 0.613, 8.792], [2.771, 2.364, 1.676], [10.718, 4.221, 10.265], [3.026, 6.437, 5.278], [8.022, 4.839, 4.841], [1.572, 5.937, 1.62], [2.113, 4.192, 3.358], [5.224, 3.165, 8.662], [5.985, 0.505, 3.218], [0.062, 2.68, 2.889], [0.785, 8.646, 1.146], [7.655, 4.403, 2.33], [0.627, 1.908, 0.358], [10.515, 8.406, 9.39], [5.479, 8.903, 9.504], [7.908, 8.967, 7.737], [1.081, 0.315, 2.339], [3.103, 9.626, 1.376], [6.896, 5.95, 10.609], [5.114, 6.159, 8.718], [8.99, 8.606, 2.27], [5.565, 1.142, 0.624], [8.132, 8.921, 10.201], [7.898, 0.373, 1.562], [5.251, 6.076, 3.171], [5.041, 4.717, 5.946], [0.605, 5.937, 7.573], [4.145, 9.286, 4.148], [2.718, 0.225, 7.235], [2.245, 2.715, 5.706], [7.146, 0.093, 5.234], [3.139, 5.047, 7.621], [7.552, 2.386, 6.722], [5.166, 9.88, 6.476], [5.993, 7.191, 6.71], [2.333, 9.052, 9.633], [9.443, 0.162, 3.886], [8.303, 6.228, 8.175], [8.29, 0.892, 9.195], [1.943, 6.444, 9.709], [9.437, 6.565, 0.289], [4.379, 6.958, 0.779], [10.713, 3.121, 7.927], [1.037, 0.371, 5.028], [5.557, 3.598, 0.637], [8.788, 8.776, 5.073], [8.065, 3.478, 9.286], [6.483, 8.338, 4.056], [6.221, 9.084, 1.566], [2.925, 4.181, 10.528], [8.218, 2.293, 3.546], [3.357, 0.786, 3.895], [4.951, 1.805, 5.939], [3.238, 0.625, 9.945], [9.88, 2.907, 5.28], [10.102, 10.477, 0.234], [2.442, 2.697, 8.307], [8.822, 2.581, 0.795], [5.792, 0.592, 8.779], [9.672, 0.444, 6.551], [5.468, 3.034, 3.38], [2.832, 7.638, 2.812], [10.073, 4.765, 1.927]], "Ta": [[9.703, 8.352, 0.582], [6.854, 2.171, 8.469], [10.483, 9.6, 5.208], [4.197, 6.415, 6.79], [9.366, 4.111, 3.563], [4.987, 0.286, 4.827], [8.6, 1.484, 5.315]], "Zr": [[3.888, 3.194, 6.924], [1.164, 1.402, 7.011], [9.952, 2.244, 9.663], [9.486, 9.931, 8.587], [6.666, 2.251, 1.996], [7.617, 9.764, 3.165], [2.435, 7.549, 0.63], [4.938, 7.949, 2.692], [1.577, 10.615, 0.219], [3.926, 2.31, 0.047], [8.563, 4.758, 0.426], [2.328, 9.663, 3.273], [4.952, 5.339, 10.528], [1.323, 7.739, 8.231], [1.919, 2.154, 3.746], [6.103, 4.677, 4.15], [3.986, 9.974, 8.4], [6.919, 7.285, 8.923], [1.502, 4.527, 8.817], [9.86, 1.066, 1.875], [1.69, 6.124, 3.771], [1.258, 3.945, 1.31], [6.9, 8.833, 6.04], [6.531, 10.221, 10.648]]}}, "run_times": ["melt and quench on the learned potential PET-MAD-S 1.6 (with VASP's single points, to correct its pressure), 6 runs (98 to 101 atoms): 7,234 to 8,376 s each on 4 vCPUs (AMD EPYC).", "r²SCAN+rVV10 relaxation in VASP, 6 runs (98 to 101 atoms): 321 to 787 s each on 16 vCPUs (AMD EPYC, Intel Xeon).", "r²SCAN response to a field in VASP, 4 runs (98 to 101 atoms): 1,695 to 3,286 s each on 16 vCPUs (AMD EPYC, Intel Xeon).", "r²SCAN+rVV10 force constants in VASP, 4 runs (98 to 101 atoms): 345 to 959 s each on 16 vCPUs (AMD EPYC, Intel Xeon).", "r²SCAN+rVV10 elastic constants in VASP, 6 runs (98 to 101 atoms): 629 to 1,714 s each on 16 vCPUs (AMD EPYC, Intel Xeon).", "HSE06 levels in VASP, 4 runs (98 to 101 atoms): 165 to 301 s each on 16 vCPUs (AMD EPYC, Intel Xeon).", "r²SCAN optical spectrum in VASP, 4 runs (98 to 101 atoms): 589 to 1,275 s each on 16 vCPUs (AMD EPYC)."]}